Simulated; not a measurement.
{"formula": "MgZn2S3", "space_group": "Imm2", "property": "infrared spectrum", "method": {"name": "r²SCAN, from the harmonic vibrations at Γ and the Born charges", "program": "dft", "known_error": "In our tests of r²SCAN on 200 measured infrared and Raman lines of 41 crystals, half of the frequencies were within 1.6% and nine in ten within 7%, soft ones worst, but no intensity was compared with a measurement."}, "notes": ["By symmetry, the optical modes are 2A2, seen in Raman spectra alone; and 5A1 + 3B1 + 5B2, seen in both Raman and infrared spectra.", "Only a few kinds of bond are examined in naming a mode's motion, so it may also stretch others.", "The lines are at their harmonic, transverse frequencies. Stability away from Γ wasn't calculated. Intensities are areas, averaged over directions and for a mole of the formula as it's written. A relative one has the largest as 100, and is null where symmetry forbids the line. Brackets give the direction of the field that is absorbed. Only the main shares of the kinetic energy are given.", "The remaining notes are on the crystal's structure and ground state.", "The gap in r²SCAN is typically 20 to 30% too narrow, by our tests."], "caution": "Some of these results are doubtful; see the notes after them.", "structure": {"cell": {"a": 3.869, "b": 11.63, "c": 5.489}, "sites": [["Mg", "2a", 0, 0, 0], ["Zn", "4d", 0, 0.3315, 0.001], ["S", "2b", 0, 0.5, 0.2335], ["S", "4d", 0, 0.1716, 0.2585]], "relaxed_in": "r²SCAN", "starting_structure": "a calculated one from the Alexandria database"}, "values": {"infrared_active_lines": 13, "strongest_line_cm-1": 293, "its_intensity_km_per_mol": 412, "total_intensity_km_per_mol": 1864, "highest_polar_longitudinal_frequency_cm-1": 404, "lines": [{"frequency_cm-1": 88, "symmetry": "A2", "relative_intensity": null, "raman_active": true, "kinetic_energy": "Zn 82%, S 18%"}, {"frequency_cm-1": 104, "symmetry": "B1 (∥ a)", "relative_intensity": 0, "raman_active": true, "kinetic_energy": "S 44%, Mg 36%, Zn 20%"}, {"frequency_cm-1": 131, "symmetry": "A1 (∥ c)", "relative_intensity": 0, "raman_active": true, "kinetic_energy": "Zn 78%"}, {"frequency_cm-1": 136, "symmetry": "B2 (∥ b)", "relative_intensity": 0, "raman_active": true, "kinetic_energy": "Zn 67%, S 19%"}, {"frequency_cm-1": 213, "symmetry": "B2 (∥ b)", "relative_intensity": 7, "raman_active": true, "kinetic_energy": "Zn 59%, Mg 22%, S 19%"}, {"frequency_cm-1": 219, "symmetry": "A1 (∥ c)", "relative_intensity": 13, "raman_active": true, "kinetic_energy": "Zn 50%, S 30%, Mg 20%"}, {"frequency_cm-1": 267, "symmetry": "B1 (∥ a)", "relative_intensity": 96, "raman_active": true, "kinetic_energy": "S 71%, Zn 28%", "motion": "stretches Zn–S"}, {"frequency_cm-1": 285, "symmetry": "A1 (∥ c)", "relative_intensity": 15, "raman_active": true, "kinetic_energy": "S 95%"}, {"frequency_cm-1": 287, "symmetry": "A2", "relative_intensity": null, "raman_active": true, "kinetic_energy": "S 82%, Zn 18%", "motion": "stretches Zn–S"}, {"frequency_cm-1": 293, "symmetry": "B2 (∥ b)", "relative_intensity": 100, "raman_active": true, "kinetic_energy": "S 72%, Zn 16%", "motion": "stretches Zn–S"}, {"frequency_cm-1": 300, "symmetry": "A1 (∥ c)", "relative_intensity": 80, "raman_active": true, "kinetic_energy": "S 70%, Mg 16%", "motion": "stretches Zn–S"}, {"frequency_cm-1": 314, "symmetry": "B2 (∥ b)", "relative_intensity": 5, "raman_active": true, "kinetic_energy": "S 94%", "motion": "stretches Zn–S"}, {"frequency_cm-1": 348, "symmetry": "B2 (∥ b)", "relative_intensity": 38, "raman_active": true, "kinetic_energy": "S 57%, Mg 42%", "motion": "stretches Mg–S"}, {"frequency_cm-1": 353, "symmetry": "B1 (∥ a)", "relative_intensity": 52, "raman_active": true, "kinetic_energy": "Mg 53%, S 47%", "motion": "stretches Mg–S"}, {"frequency_cm-1": 363, "symmetry": "A1 (∥ c)", "relative_intensity": 45, "raman_active": true, "kinetic_energy": "S 52%, Mg 47%", "motion": "stretches Mg–S"}]}, "ground_state": {"method": "r²SCAN", "program": "dft", "energy_above_hull_meV_per_atom": 21, "magnetic_order": "none"}, "notes_on_the_results": {"notes": ["The second strongest line, at 267 cm⁻¹, is 96% as strong as the strongest, so a small error could make them change places.", "The Born charges, as means over directions and each element's atoms, are 1.94 for Mg, 1.97 for Zn and −1.96 for S."]}, "run_times": {"this_property": ["r²SCAN DFPT Γ-point phonons, permittivity and Born charges with their ground state (6 atoms, 72 k-points, further k-points of its own for the field's response): 30 s on 4 vCPUs (AMD EPYC)."]}}